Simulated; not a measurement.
{"formula": "YF3", "space_group": "Pnma", "property": "relaxed structure and formation energy", "method": {"name": "r²SCAN", "program": "dft", "known_error": "On oxides and halides in our tests, it missed measured formation enthalpies by 0.07 eV per atom and volumes by 1% on average. Its competing phases and elements may have used one too. Put on one zero, their energies agreed within 0.13 meV per atom in nine of ten, but about one magnetic run in fifty ended in another state."}, "notes": ["A learned potential took the relaxation's first steps, and DFT finished it. No distortion of lower symmetry was looked for, except any that an order of spins or orbitals brings, so the crystal may be unstable against one.", "The hull is built from a list of measured and predicted phases of these elements, in the same method. Most of those were relaxed by a learned potential and then loosely by DFT, which in a few left the potential's cell as it was.", "In our tests the cohesive energies of 22 transition metals missed by 0.4 eV per atom on average, and a compound carries its elements' errors in proportion.", "A label such as F1 counts that element's sites, in the structure's order.", "The formation energy is relative to hcp Y (ferromagnetic in r²SCAN, unlike the real metal; the moments lower that metal by about 40 meV per Y atom) and F₂ molecules.", "The gap of a halide in r²SCAN is typically 25 to 35% too narrow, by our tests."], "caution": "Some of these results are doubtful; see the notes after them.", "values": {"formation_energy_eV_per_atom": -4.486, "energy_above_hull_meV_per_atom": 0, "cohesive_energy_eV_per_atom": 6.18, "band_gap_eV": 8.67, "gap_is_direct": true, "least_direct_gap_eV": 8.67, "density_g_per_cm3": 5.06, "volume_Å3_per_atom": 11.97, "magnetic_order": "none", "dimensions_of_bonding": 3, "is_polar": false, "nearest_neighbours_Å": {"Y–F": 2.29}, "neighbours": {"Y": "9 F (3 at 2.29, 5 at 2.30 and 1 at 2.50 Å)", "F1": "3 Y (1 at 2.29, 1 at 2.30 and 1 at 2.50 Å)", "F2": "3 Y (1 at 2.29 and 2 at 2.30 Å)"}, "shortest_distances_of_other_pairs_Å": {"Y–Y": 3.59}, "lowest_mixture_of_other_formulas": [{"formula": "Y4F15", "space_group": "R-3c", "share_of_atoms": 0.95, "formation_energy_eV_per_atom": -3.616, "structure_is_by_analogy": true}, {"formula": "Y", "share_of_atoms": 0.05}], "energy_above_that_mixture_meV_per_atom": -1051}, "measured": ["Measured at an unlisted temperature: a = 6.353 Å, b = 6.850 Å and c = 4.393 Å (Zalkin and Templeton, Journal of the American Chemical Society 75, 2453, 1953; COD 4124705). The relaxed volume is 0.2% larger. In the measured cell, the relaxed fractional coordinates put every atom within 0.08 Å of its measured place.", "The measured enthalpy of formation is −4.452 eV per atom, at 298 K, taken here to be of the form with space group Pnma (quoted by dos Santos et al., arXiv:1106.2964, 2011).", "The measured span of the chemical-shift tensor of its F atoms is 145.3 ppm, at the less abundant of two sites, by magic-angle-spinning NMR (Sadoc et al., arXiv:1105.1645, 2011).", "A measured enthalpy of formation is usually for about 298 K, and from the elements in their standard states. It includes zero-point motion and the heat that the compound and its elements take up from 0 K, which a calculated formation energy leaves out.", "Measured: cohesive energy 6.14 eV per atom (heats of formation).", "Measured: density 5.069 g/cm³.", "Measured: density 5.069 g/cm³ (orthorhombic YF3 type, X-ray density, X-ray diffraction).", "Measured: density 5 g/cm³ (orthorhombic).", "Measured: formation enthalpy -1718.4 kJ/mol (298 K).", "Measured: formation enthalpy -4.452 eV/atom (orthorhombic, 298 K).", "Measured: volume 11.96 Å³/atom (diffraction).", "Measured: volume 11.95 Å³/atom (diffraction)."], "structure": {"cell": {"a": 6.378, "b": 6.862, "c": 4.375}, "sites": [["Y", "4c", 0.1311, 0.25, 0.0621], ["F", "4c", 0.4775, 0.25, 0.912], ["F", "8d", 0.1653, 0.5632, 0.8798]], "relaxed_in": "r²SCAN", "before_relaxation": {"source": "a measured one from the Crystallography Open Database", "space_group": "Pnma", "cell": {"a": 6.353, "b": 6.85, "c": 4.393}, "sites": [["Y", "4c", 0.134, 0.25, 0.059], ["F", "4c", 0.472, 0.25, 0.899], ["F", "8d", 0.165, 0.56, 0.863]]}}, "notes_on_the_results": {"notes": ["Through its 9 F, Y shares faces with 2 Y, edges with 2 Y, and corners with 8 Y.", "Another structure of this formula, one from the Materials Project in space group P-3c1, lies 27 meV per atom above the crystal.", "Not all of this formula's structures in our list were calculated, and another may lie nearer to the crystal in energy than the one that is 27 meV per atom higher.", "The relaxed crystal is itself among the listed phases, one from the Materials Project, and the Materials Project or the COD lists a sample in its space group.", "No moments survive from a start with parallel spins.", "The band gap is direct, at a point near k = (0, 0, 0.48). Here k is in the reciprocal axes of the conventional cell."]}, "run_times": {"relaxation_and_ground_state": ["r²SCAN single point, 2 runs (16 atoms): 6 s (48 k-points, spin-polarised) and 17 s (192 k-points) on 4 vCPUs.", "r²SCAN relaxation (16 atoms, 48 k-points, 5 steps): 7 s on 4 vCPUs (AMD EPYC).", "r²SCAN single point with band energies (16 atoms, 48 k-points, bands at 87 k-points): 6 s on 16 vCPUs (AMD EPYC).", "r²SCAN single point with band energies, 2 runs (16 atoms, 48 k-points): 6 s (bands at 22 k-points) and 7 s (bands at 10 k-points) on 4 vCPUs.", "Together these used 4.5 vCPU-minutes."]}}